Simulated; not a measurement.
{"formula": "SnHPO4", "space_group": "P2_1/c", "property": "doping limits", "method": {"name": "r²SCAN+rVV10 supercells of the charged native defects, at one k-point, corrected for their size, and set against HSE06's band edges", "program": "VASP 6.6.1, with our DFT code for the band edges and the permittivity, and pydefect 0.10.1 for the correction", "known_error": "Where two crystals' limits differed by 0.75 eV or more, the one with the lower value had reached the higher measured carrier density in 26 of 26 p-type pairs, mostly against three oxides, and 36 of 47 n-type ones, and in wide gaps the limits can be too hopeful by 0.7 eV or more."}, "notes": ["A limit is the Fermi level at which the first of these native defects costs nothing, and says nothing of whether a dopant dissolves or is shallow.", "The remaining notes are on the crystal's structure and ground state.", "The gap in r²SCAN+rVV10 is typically 20 to 30% too narrow, by our tests."], "structure": {"cell": {"a": 4.595, "b": 13.431, "c": 5.753, "beta": 98.37}, "sites": [["Sn", "4e", 0.0609, 0.1552, 0.119], ["H", "4e", 0.4118, 0.0131, 0.7093], ["P", "4e", 0.4184, 0.6506, 0.9251], ["O", "4e", 0.186, 0.7183, 0.7864], ["O", "4e", 0.3127, 0.2135, 0.4658], ["O", "4e", 0.3039, 0.59, 0.1151], ["O", "4e", 0.4878, 0.0805, 0.7699]], "relaxed_in": "r²SCAN+rVV10", "starting_structure": "a measured one from the Crystallography Open Database"}, "values": {"host_band_gap_eV": 4.45, "p_type_limit_above_valence_band_eV": null, "n_type_limit_below_conduction_band_eV": null, "growth_for_these_limits": "the one that needs the least gas"}, "ground_state": {"method": "r²SCAN+rVV10", "program": "our DFT code", "energy_above_hull_meV_per_atom": 0, "magnetic_order": "none"}, "notes_on_the_results": {"notes": ["The limits are from vacancies of Sn, H, P and O; the vacancy of a whole HPO₄ group; interstitial Sn, H, P and O; the antisites Sn on H, Sn on P, Sn on O, H on Sn, H on P, H on O, P on Sn, P on H, P on O, O on Sn, O on H and O on P. Of the sites of O, only three were calculated. Net charges are in brackets, with any spin. The elements' usual charges are no guide here, so each is taken with its electrons paired at growing charges of both signs, up to one that is too great for it, and beyond 4 only as far as its ions' full charges lead. Unpaired electrons are tried where one of those states has a level for them. A listed state needn't be the defect's stable one anywhere in the gap, and at a high charge may include carriers that the host traps beside it. A defect that rebuilds its bonds in a way that wasn't calculated may cost less, which would make a limit too hopeful. No group was calculated as an interstitial. The supercell has 112 atoms, and its images lie 10.1 Å apart. There, at one mean-value k-point, away from Γ, VASP relaxed 355 defect structures with PBEsol, and then, with r²SCAN+rVV10, each defect's best at each charge that it held. A relaxation stops, often at its first step in the second functional, once it is predicted to gain under 4 meV more in the first or 8 meV in the second, and that gain is counted. One that runs out of steps may have up to 50 meV left. The size correction (after Kumagai and Oba) uses a static permittivity of 10 to 44 by axis.", "Aligned by the mean electrostatic potential, HSE06's valence-band top lies 0.41 eV below r²SCAN+rVV10's, and its conduction-band bottom 0.34 eV above r²SCAN+rVV10's, whose gap is 3.70 eV with the supercell's settings. These values leave out spin–orbit coupling, which narrows the ground state's gap by 0.03 eV. HSE06 can make a gap this wide too narrow, and both limits too hopeful. In our tests the limits were up to 0.7 eV too hopeful in main-group oxides and nitrides, and the gaps fell shortest in salts, while those of titanates and a tantalate were about right. The chemical potentials are bounded by the crystal's competing phases, calculated in our DFT code with r²SCAN+rVV10 at 0 K, and by H₂ and O₂ at 1000 K and 1 bar, with free energies from CODATA and the NIST-JANAF tables. Any lower form of its own formula is ignored.", "p-type limit: not settled, since the atoms didn't settle around Sn on O (6+), which might pin first. The structures that did settle put it at 1.20 eV or more, counted from the valence-band top into the gap. With the Fermi level at that value, interstitial H (+) costs nothing. This is with chemical potentials, counted from the elements at 0 K, of −0.50 eV for Sn, −0.23 eV for H, −0.87 eV for P and −2.93 eV for O, in equilibrium with solid SnPO₄ (structure by analogy), solid SnP₂O₇ from the Materials Project and solid Sn(PO₄)(OH) (structure by analogy). By these energies the crystal can't form from H₂ and O₂ at 1000 K and 1 bar (−0.71 eV for H and −1.10 eV for O), so the growth that needs the least of those gases is taken, whether or not it is the best. For p-type doping it is usually the worst. The limit depends on how stable solid SnPO₄ really is, for which only a predicted structure was used.", "In that growth, with the Fermi level at the valence-band top, the formation energies, in the order in which the donors would pin it, are −1.20 eV for interstitial H (+), −1.94 eV for the O vacancy (2+), −2.80 eV for Sn on H (3+), −3.44 eV for Sn on O (4+), −3.35 eV for interstitial Sn (4+), −0.66 eV for H on O (+), −1.29 eV for Sn on H (2+, spin 1/2), −1.27 eV for the HPO₄ vacancy (2+), −1.88 eV for interstitial Sn (3+, spin 1/2), −3.04 eV for interstitial P (5+), −1.18 eV for interstitial Sn (2+), −1.77 eV for interstitial P (3+), −1.28 eV for P on H (3+, spin 1/2), −1.28 eV for Sn on O (3+, spin 1/2), −0.85 eV for Sn on O (2+), −1.67 eV for P on H (4+), −0.73 eV for P on H (2+), −1.26 eV for interstitial P (4+, spin 1/2), −0.26 eV for Sn on H (+), −0.19 eV for the H vacancy (3+), 0.20 eV for P on O (3+), 0.27 eV for interstitial O (2+), 0.54 eV for the H vacancy (2+, spin 1/2), 0.38 eV for P on Sn (+), 1.31 eV for P on O (2+, spin 1/2), 1.39 eV for interstitial P (2+, spin 1/2), 1.10 eV for the H vacancy (+), 1.21 eV for P on H (+, spin 1/2), 2.50 eV for Sn on P (2+, spin 1/2), 1.37 eV for the O vacancy (+, spin 1/2), 1.38 eV for interstitial Sn (+, spin 1/2), 1.40 eV for P on O (+), 1.49 eV for the HPO₄ vacancy (+, spin 1/2), 1.65 eV for Sn on O (+, spin 1/2), 1.76 eV for interstitial O (+, spin 1/2), 2.81 eV for interstitial P (+), 2.92 eV for Sn on P (+), 5.02 eV for O on H (+) and 11.61 eV for O on P (+, spin 1). Where a defect costs more at a greater charge, by these energies it never takes that charge with the Fermi level in the gap. For the P vacancy (+), the P vacancy (3+), Sn on P (3+), H on P (2+), H on P (4+), a lower form of P on O (+), P on O (5+), P on O (7+), O on Sn (2+), O on Sn (4+), a lower form of O on P (+, spin 1), O on P (3+) and O on P (2+) there is only a rough estimate from PBEsol, by which each would pin the Fermi level later. Interstitial H (+) has 1 O at 0.98 Å.", "n-type limit: not settled, since the atoms didn't settle around O on Sn (4−), which might pin first. The structures that did settle put it at 1.91 eV or more, counted from the conduction-band bottom into the gap. With the Fermi level at that value, the H vacancy (−) costs nothing. This is in the same growth. The limit depends on how stable solid SnPO₄ really is, for which only a predicted structure was used.", "In that growth, with the Fermi level at the conduction-band bottom, the formation energies, in the order in which the acceptors would pin it, are −1.91 eV for the H vacancy (−), −3.79 eV for the Sn vacancy (2−), −1.67 eV for H on Sn (−), −4.28 eV for H on Sn (3−), −5.39 eV for H on P (4−), −3.81 eV for O on Sn (3−, spin 1/2), −3.50 eV for O on H (3−), −5.25 eV for the P vacancy (5−), −2.01 eV for interstitial O (2−), −2.91 eV for Sn on P (3−), −1.62 eV for H on Sn (2−, spin 1/2), −2.42 eV for H on P (3−, spin 1/2), −3.23 eV for the O vacancy (4−), −3.01 eV for the HPO₄ vacancy (4−), −2.17 eV for P on O (3−), −1.42 eV for O on H (2−, spin 1/2), −2.07 eV for the O vacancy (3−, spin 1/2), −2.72 eV for the P vacancy (4−, spin 1/2), −2.40 eV for P on Sn (4−, spin 1/2), −1.68 eV for H on O (3−), −1.53 eV for interstitial H (3−, spin 1), −3.33 eV for O on P (7−), −1.36 eV for the HPO₄ vacancy (3−, spin 1/2), −1.76 eV for interstitial H (4−, spin 1/2), −0.85 eV for the O vacancy (2−), −2.50 eV for O on P (6−, spin 1/2), −1.19 eV for P on Sn (3−), −0.78 eV for interstitial H (2−, spin 1/2), −0.73 eV for H on O (2−, spin 1/2), −0.66 eV for Sn on P (2−, spin 1/2), −0.32 eV for the Sn vacancy (−, spin 1/2), −1.60 eV for Sn on O (5−, spin 1/2), −1.25 eV for Sn on O (4−), −0.87 eV for P on H (3−, spin 1/2), −0.45 eV for O on Sn (2−), −0.87 eV for Sn on H (4−, spin 1/2), −0.14 eV for interstitial H (−), −0.27 eV for Sn on H (3−), 0.10 eV for the P vacancy (3−, spin 1), 0.11 eV for Sn on O (3−, spin 1/2), 0.13 eV for H on P (2−), 0.14 eV for the O vacancy (−, spin 1/2), 0.35 eV for P on Sn (2−, spin 1/2), 0.19 eV for H on O (−), 0.76 eV for O on P (4−, spin 1/2), 0.40 eV for P on O (2−, spin 1/2), 0.63 eV for Sn on H (2−, spin 1/2), 0.65 eV for P on H (2−), 0.69 eV for interstitial P (2−, spin 1/2), 1.33 eV for interstitial Sn (3−, spin 1/2), 1.14 eV for the HPO₄ vacancy (2−), 1.27 eV for Sn on O (2−), 0.67 eV for interstitial O (−, spin 1/2), 0.71 eV for Sn on P (−), 0.77 eV for P on O (−), 2.04 eV for interstitial Sn (2−), 1.21 eV for Sn on H (−), 3.67 eV for O on P (3−), 1.76 eV for interstitial P (−), 1.87 eV for P on Sn (−), 2.25 eV for P on H (−, spin 1/2), 2.51 eV for Sn on O (−, spin 1/2), 2.58 eV for the HPO₄ vacancy (−, spin 1/2), 2.96 eV for O on H (−), 3.21 eV for interstitial Sn (−, spin 1/2), 3.36 eV for H on P (−, spin 1/2), 6.93 eV for O on P (2−, spin 1/2) and 9.47 eV for O on P (−). Where a defect costs more at a greater charge, by these energies it never takes that charge with the Fermi level in the gap. For the P vacancy (−), the P vacancy (2−), a lower form of interstitial Sn (2−), interstitial Sn (4−), interstitial P (3−), interstitial P (4−), P on H (4−), O on Sn (−), a lower form of O on H (3−), a lower form of O on P (−), O on P (5−) and a lower form of O on P (7−) there is only a rough estimate from PBEsol, by which each would pin the Fermi level later. Around the H vacancy (−), its nearest O (at first 1.01 Å away) moves about 0.35 Å outwards, and one O and one Sn have formed a bond of 2.45 Å.", "The Sn vacancy (2+), the Sn vacancy (+), the O vacancy (4+), the O vacancy (3+), the HPO₄ vacancy (4+), the HPO₄ vacancy (3+), interstitial H (3+), interstitial H (2+), interstitial O (4+), interstitial O (3+), H on Sn (+), H on O (3+), H on O (2+), P on Sn (3+), P on Sn (2+), O on H (3+) and O on H (2+) are left out, since each doesn't hold that charge here, and takes electrons from the valence band or from distant atoms. The Sn vacancy (4−), the Sn vacancy (3−), the H vacancy (3−), the H vacancy (2−), interstitial O (4−), interstitial O (3−), O on Sn (6−), O on Sn (5−) and O on P (8−) are left out, since each doesn't hold that charge here, and gives electrons to the conduction band or to distant atoms. Whether a defect holds a charge was tested only in PBEsol or r²SCAN, so a state that is left out might be held with the Fermi level between r²SCAN's band edge and HSE06's."]}, "run_times": {"this_property": ["Our DFT code, r²SCAN single point (28 atoms, 30 k-points): 19 s on 4 vCPUs (AMD EPYC).", "Our DFT code, r²SCAN single point (28 atoms, 112 k-points): 16 s on 16 vCPUs (AMD EPYC).", "Our DFT code, r²SCAN single point with band energies, 2 runs (28 atoms, 30 k-points): 16 s (bands at 72 k-points) and 17 s (bands at 17 k-points) on 16 vCPUs.", "Our DFT code, HSE06 single point (28 atoms, 16 k-points): 72 s on 16 vCPUs (AMD EPYC).", "Our DFT code, r²SCAN single point with band energies (28 atoms, 72 k-points, bands at 4 k-points): 16 s on 16 vCPUs (AMD EPYC).", "Our DFT code, r²SCAN DFPT Γ-point phonons, permittivity and Born charges with their ground state (28 atoms, 30 k-points, further k-points of its own for the field's response): 73 s on 16 vCPUs (AMD EPYC).", "pydefect, finite-size charge corrections, 472 runs: 2 to 5 s each on 4 vCPUs, summing to 24 min.", "Our DFT code, r²SCAN DFPT permittivity and Born charges with their ground state (28 atoms, 30 k-points, further k-points of its own for the field's response): 31 s on 16 vCPUs (AMD EPYC).", "Our DFT code, RPA@r²SCAN dielectric matrix at one q-point with its ground state (28 atoms, 3 k-points, 1,465 empty bands, 150 eV screening cutoff): 33 s on 16 vCPUs (AMD EPYC).", "Our DFT code, DD-RSH-CAM single point (28 atoms, 16 k-points): 52 s on 16 vCPUs (AMD EPYC).", "Its runs, timed or not, include those on the perfect crystal, and any on an element, but not those behind its hull of competing phases."]}}